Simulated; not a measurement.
{"formula": "UCl2F2", "space_group": "C2/m", "property": "effective masses", "method": {"name": "r²SCAN+rVV10 without spin–orbit coupling or phonons, as the bare bands' conductivity masses, averaged over each edge's carriers at 300 K", "program": "The DFT code and BoltzTraP2 26.3.1"}, "notes": ["The layers lie in the ab plane.", "A carrier's mass is the harmonic mean over directions.", "The distance to the next band is the least at one k-point, among the states within 0.1 eV of the edge.", "The masses are averaged over magnetic domains.", "A density-of-states mass is that of one band with both spins which would hold as many carriers.", "The moments are held in their order, which a real crystal may have lost at 300 K. Another order, even of nearly the same energy, can halve or double a heavy mass.", "Values are capped at 50 mₑ. A heavier mass is only rough, and the interpolation's noise can make it far too light.", "In reality an actinide's 5f bands are much changed by spin–orbit coupling and by correlation, which are left out, so the figures for any edge that is made of them are only a rough guide.", "Coordinates of k are in the reciprocal axes of the conventional cell.", "The remaining notes are on the crystal's structure and ground state.", "A partly filled 5f shell has several states in r²SCAN, and a calculation can end in one that is up to 0.1 eV per atom above the lowest, with another gap and another ranking of the magnetic orders. In our tests against measurement, r²SCAN bound uranium's fluorides and chlorides too strongly, by 0.06 to 0.24 eV per atom, and most at its highest valences.", "The ground state's moments on uranium are the spins alone, without the orbital moments that spin–orbit coupling brings. The real moments on uranium, and their order, may be quite different, or they may vanish.", "r²SCAN puts the filled 5f levels of uranium too high and the empty ones too low, so the real gap may be much wider than r²SCAN's, as it was by 1.5 to 2 eV in our tests of three dioxides.", "With spin–orbit coupling a gap in r²SCAN+rVV10 is usually too narrow, so it needn't be nearer the real one than the gap without.", "r²SCAN+rVV10 can choose the wrong magnetic order, or give one to a crystal that really has none."], "caution": "Some of these results are doubtful; see the notes after them.", "values": {"electron_mass_mₑ": 27, "electron_masses_by_direction_mₑ": {"along b": 16, "at 5° from a": 24, "at 5° from the normal to the ab plane": "over 50"}, "electron_mass_within_layers_mₑ": 19, "electron_density_of_states_mass_mₑ": 17, "effective_density_of_conduction_states_at_300_K_per_cm3": 1.8e+21, "conduction_bottom_at": "zone-boundary point k = (1, 0, −0.5)", "distance_to_the_next_conduction_band_of_its_spin_eV": 0.01, "distance_to_the_conduction_bottom_of_the_other_spin_eV": 0.61, "hole_mass_mₑ": 21, "hole_masses_by_direction_mₑ": {"along b": 12, "along a": 19, "normal to the ab plane": "over 50"}, "hole_mass_within_layers_mₑ": 15, "hole_density_of_states_mass_mₑ": 8.7, "effective_density_of_valence_states_at_300_K_per_cm3": 6.4e+20, "valence_top_at": "zone-boundary point k = (0, 0, 0.5)", "distance_to_the_next_valence_band_of_its_spin_eV": 0.0, "distance_to_the_valence_top_of_the_other_spin_eV": 2.19}, "structure": {"cell": {"a": 9.52, "b": 8.418, "c": 5.537, "beta": 99.14}, "sites": [["U", "4i", 0.1949, 0, 0.4403], ["Cl", "8j", 0.1204, 0.299, 0.2738], ["F", "4i", 0.0593, 0, 0.7245], ["F", "4i", 0.3135, 0, 0.1712]], "relaxed_in": "r²SCAN+rVV10", "starting_structure": "a calculated one, made by putting other elements into a structure from the Materials Project or the Crystallography Open Database and relaxing it with the learned potential PET-OMat"}, "ground_state": {"method": "r²SCAN+rVV10", "program": "dft", "energy_above_hull_meV_per_atom": 66, "magnetic_order": "ferromagnetic", "kind_of_order_is_decided_in_this_method": false}, "notes_on_the_results": {"notes": ["Electrons, whose edge lies at the zone-boundary point k = (1, 0, −0.5): 16.1 mₑ along b, 24.4 at 5° from a and 150 at 5° from the normal to the ab plane, with a harmonic mean of 27.3. Within the layers the mass runs from 16.1 mₑ along b to 24.5 along a, with a harmonic mean of 19.4. Their density-of-states mass, that of one band with both spins which would hold as many carriers as all their valleys do, is 17.1 mₑ. At the edge's own wavevector, the next band of its spin lies 0.07 eV higher. Among the states within 0.1 eV of the edge, that vertical distance falls to about 0.01 eV. The other spin's edge lies about 0.61 eV higher.", "Holes, whose edge lies at the zone-boundary point k = (0, 0, 0.5): 12.2 mₑ along b, 18.7 along a and 110 normal to the ab plane, with a harmonic mean of 20.7. Within the layers the mass runs from 12.2 mₑ along b to 18.7 along a, with a harmonic mean of 14.7. Their density-of-states mass, that of one band with both spins which would hold as many carriers as all their valleys do, is 8.70 mₑ. At the edge's own wavevector, the next band of its spin lies 0.12 eV lower. Among the states within 0.1 eV of the edge, that vertical distance falls to zero. The other spin's edge lies about 2.19 eV lower.", "HSE06 puts the conduction bottom at zone-boundary point k = (1, 0, 0), so the electrons' masses may differ from these.", "The gap of these bands, 1.25 eV, is well under HSE06's, 3.45, so their edges may be other states than the real ones, or have other shapes.", "The remaining notes are on the crystal's structure and ground state.", "The magnetic order is undecided, since the lowest states are too close to rank with confidence.", "The gap depends on the order: in r²SCAN+rVV10 and on the same k-points, another state, with opposed spins and no net moment, has a gap that is 0.06 eV wider.", "A distortion to a lower symmetry strains the crystal by up to 0.3% and shifts atoms by up to 0.04 Å, which is averaged out in the structure that is given."], "on_the_method": {"known_error": "We have no test on magnets or on bands as narrow as its electrons' and holes', whose masses depend strongly on the functional, and whose real carriers often hop as small polarons."}}, "run_times": {"this_property": ["r²SCAN+rVV10 single point with band energies, 5 runs (10 atoms, 180 k-points, spin-polarised): from 23 s (bands at 1 k-point) to 69 s (bands at 320 k-points) on 16 vCPUs (Intel Xeon), summing to 3.8 min.", "BoltzTraP2, band interpolation and Boltzmann transport (10 atoms, 10 bands, 403 irreducible k-points): 6 s on 4 vCPUs (AMD EPYC).", "Together these used 61 vCPU-minutes."]}}